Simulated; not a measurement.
{"formula": "K2SrNiF6", "space_group": "Pmmn", "property": "electric field gradients and quadrupole couplings", "method": {"name": "r²SCAN+U (U = 2.4 eV on Ni)", "program": "our DFT code", "known_error": "In our tests on 74 crystals, none a known magnet or with a U, 83 quadrupole couplings lay typically 10% from the measured ones, but small ones can be far off, and in four salts with nearly degenerate d orbitals Fe's Mössbauer splittings were mostly 1.6 to 3 times too large."}, "notes": ["The gradients are for atoms at rest. Vzz is the tensor's principal value of largest size. A coupling is the size of eQVzz/h, for the isotope's tabulated quadrupole moment Q (Stone, IAEA, INDC(NDS)-0833, 2021). A site's number counts its element's sites in the structure's order.", "The gradient at Ni is less sure than the known error says. In our repeats of gradients over 0.3 × 10²¹ V/m² that passed our other checks, our DFT code's and VASP's sizes differed by over a quarter at 17 of 48 sites of Ni and 12 of 44 of Ir, against 4% of all others.", "The gradients are those of the magnetic state, whose order, uneven filling of the orbitals or slight distortion can give a site a gradient or an asymmetry that the structure's symmetry forbids. Where it makes a site's atoms differ, the largest is given. An NQR line leaves out the hyperfine field of that order, which would split it.", "The remaining notes are on the crystal's structure and ground state.", "In our tests on five chlorides and bromides, the gap in r²SCAN with a U was up to 1.5 eV too narrow. We have tested no fluoride, whose gap may be several eV too narrow.", "r²SCAN+U can choose the wrong magnetic order, or give one to a crystal that really has none."], "caution": "The crystal's structure or ground state is in some doubt; see the notes after the results.", "structure": {"origin_choice": 2, "cell": {"a": 5.926, "b": 8.632, "c": 6.434}, "sites": [["K", "4e", 0.25, 0.0272, 0.1979], ["Sr", "2a", 0.25, 0.25, 0.7102], ["Ni", "2b", 0.25, 0.75, 0.7828], ["F", "4e", 0.25, 0.5177, 0.7844], ["F", "4f", 0.5034, 0.25, 0.429], ["F", "4f", 0.5157, 0.25, 0.9888]], "relaxed_in": "r²SCAN+U (U = 2.4 eV on Ni)", "starting_structure": "a calculated one from the Alexandria database"}, "values": {"sites": {"K": {"Vzz_1e21_V_per_m2": 1.3, "asymmetry": 0.6, "Vzz_axis": "at 54° to its shortest bond (to F)", "isotope": "39K", "quadrupole_coupling_size_MHz": 1.9, "highest_NQR_line_MHz": 1.01}, "Sr": {"Vzz_1e21_V_per_m2": -5.04, "asymmetry": 0.68, "isotope": "87Sr", "quadrupole_coupling_size_MHz": 37.2, "highest_NQR_line_MHz": 5.96}, "Ni": {"Vzz_1e21_V_per_m2": -0.071, "asymmetry": 0.0, "isotope": "61Ni", "quadrupole_coupling_size_MHz": 0.279, "highest_NQR_line_MHz": 0.14}, "F1": {"Vzz_1e21_V_per_m2": 4.82, "asymmetry": 0.18}, "F2": {"Vzz_1e21_V_per_m2": 4.81, "asymmetry": 0.07}, "F3": {"Vzz_1e21_V_per_m2": 4.68, "asymmetry": 0.04}}}, "ground_state": {"method": "r²SCAN+U", "program": "our DFT code", "energy_above_hull_meV_per_atom": 78, "magnetic_order": "antiferromagnetic", "kind_of_order_is_decided_in_this_method": false}, "notes_on_the_results": {"notes": ["The remaining notes are on the crystal's structure and ground state.", "The magnetic order is undecided, since the lowest states are too close to rank with confidence."]}, "run_times": {"this_property": ["Our DFT code, r²SCAN+U single point with electric field gradients (40 atoms, 80 k-points, spin-polarised): 89 s on 16 vCPUs (Intel Xeon)."]}}